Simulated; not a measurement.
{"formula": "LaZrNi2Ge2", "space_group": "P-3m1", "property": "relaxed structure and formation energy", "method": {"name": "r²SCAN", "program": "dft", "known_error": "On alloys and other crystals with few anions or none in our tests, it missed measured formation enthalpies by 0.05 eV per atom and volumes by 1.5% on average. Its competing phases and elements may have used any of our builds. Put on one zero, their energies agreed within 0.13 meV per atom in nine of ten, but about one magnetic run in fifty ended in another state."}, "notes": ["A learned potential took the relaxation's first steps, and DFT finished it. No distortion of lower symmetry was looked for, except any that an order of spins or orbitals brings, so the crystal may be unstable against one.", "The hull is built from a list of measured and predicted phases of these elements, in the same method. Most of those were relaxed by a learned potential and then loosely by DFT, which in a few left the potential's cell as it was.", "In our tests the cohesive energies of 22 transition metals missed by 0.4 eV per atom on average, and a compound carries its elements' errors in proportion.", "The states at the Fermi level are averaged over about 0.1 eV.", "Our list of phases has no other structure of this formula, so none was compared."], "structure": {"cell": {"a": 4.191, "c": 7.251}, "sites": [["La", "1a", 0, 0, 0], ["Zr", "1b", 0, 0, 0.5], ["Ni", "2d", "1/3", "2/3", 0.3251], ["Ge", "2d", "1/3", "2/3", 0.7113]], "relaxed_in": "r²SCAN", "before_relaxation": {"source": "a calculated one from the Alexandria database", "space_group": "P-3m1", "cell": {"a": 4.219, "c": 7.263}, "sites": [["La", "1a", 0, 0, 0], ["Zr", "1b", 0, 0, 0.5], ["Ni", "2d", "1/3", "2/3", 0.323], ["Ge", "2d", "1/3", "2/3", 0.7138]]}}, "values": {"formation_energy_eV_per_atom": -0.809, "energy_above_hull_meV_per_atom": 1, "cohesive_energy_eV_per_atom": 5.26, "band_gap_eV": 0.0, "states_at_fermi_level_per_eV_per_atom": 0.52, "unenhanced_sommerfeld_coefficient_mJ_per_K2_per_mol_of_atoms": 1.22, "density_g_per_cm3": 7.42, "volume_Å3_per_atom": 18.38, "magnetic_order": "none", "dimensions_of_bonding": 3, "is_polar": false, "nearest_neighbours_Å": {"Ni–Ge": 2.43, "Zr–Ni": 2.73, "La–Ge": 3.2}, "neighbours": {"La": "6 Ge at 3.20 Å, 6 Ni at 3.38 Å and 2 Zr at 3.63 Å", "Zr": "6 Ni at 2.73 Å, 6 Ge at 2.86 Å and 2 La at 3.63 Å", "Ni": "4 Ge (3 at 2.43 and 1 at 2.80 Å), 3 Zr at 2.73 Å and 3 La at 3.38 Å", "Ge": "4 Ni (3 at 2.43 and 1 at 2.80 Å), 3 Zr at 2.86 Å and 3 La at 3.20 Å"}, "shortest_distances_of_other_pairs_Å": {"Ni–Ni": 3.51, "Ge–Ge": 3.9}, "lowest_mixture_of_other_formulas": [{"formula": "LaNiGe", "space_group": "I4_1md", "share_of_atoms": 0.5, "formation_energy_eV_per_atom": -0.765, "structure_is_by_analogy": true}, {"formula": "ZrNiGe", "space_group": "F-43m", "share_of_atoms": 0.5, "formation_energy_eV_per_atom": -0.855, "structure_is_by_analogy": true}], "energy_above_that_mixture_meV_per_atom": 1}, "notes_on_the_results": {"notes": ["The formation energy is relative to double hcp La, ω-Zr (lower in r²SCAN than its usual form), ferromagnetic fcc Ni and diamond Ge.", "The relaxed crystal is itself among the listed phases, one from Alexandria.", "No lower state came from starting with parallel or opposed spins."]}, "run_times": {"relaxation_and_ground_state": ["The learned potential PET-OMat, first guess at the structure, which DFT may not use (6 atoms): 11 s on 4 vCPUs (AMD EPYC).", "r²SCAN single point, 11 runs: from 7 s (6 atoms, 375 k-points, light settings) to 25 s (12 atoms, 225 k-points, spin-polarised, light settings) on 4 vCPUs (AMD EPYC), summing to 2.5 min.", "r²SCAN single point, 2 runs (12 atoms, 250 k-points, spin-polarised, light settings): 19 to 20 s each on 16 vCPUs (AMD EPYC).", "r²SCAN relaxation (6 atoms, 450 k-points, 5 steps): 19 s on 4 vCPUs (AMD EPYC).", "r²SCAN single point with band energies (6 atoms, 450 k-points, bands at 238 k-points): 20 s on 4 vCPUs (AMD EPYC).", "Together these used 24 vCPU-minutes."]}}